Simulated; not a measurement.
{"formula": "BaZrS3", "space_group": "Pnma", "property": "point defect", "of": {"defect": "Ba on Zr's site"}, "method": {"name": "r²SCAN+rVV10 supercell at one k-point, searched from several starting structures in PBEsol, corrected for its size, and set against HSE06's band edges", "program": "VASP 6.6.1, with our DFT code for the band edges and the permittivity, and pydefect 0.10.1 for the correction", "known_error": "This sort of defect wasn't checked systematically, but donors' levels deeper than 0.1 eV were 0.4 eV from measured ones on average, and anion vacancies' 0.6 eV; formation energies were 0.5 eV off for Schottky and Frenkel pairs, nearly all in halides, and a like calculation of neutral oxygen vacancies was 0.8 eV off."}, "notes": ["Charges from 0 to −2 were calculated, in a supercell of 60 atoms whose images lie 10.0 Å apart. There, at one mean-value k-point, away from Γ, VASP relaxed eleven defect structures with PBEsol, and then, with r²SCAN+rVV10, the best at each charge that the defect held. A relaxation stops, often at its first step in the second functional, once it is predicted to gain under 4 meV more in the first or 8 meV in the second, and that gain is counted. One that runs out of steps may have up to 50 meV left. The size correction (after Kumagai and Oba) uses a static permittivity of 59 to 66 by axis.", "This Ba has no valence electron left to give once the defect's charge is −2, so at 0 the further holes are on the host's atoms. Only the nearest neighbours are listed, so longer bonds may be left out.", "The remaining notes are on the crystal's structure and ground state.", "The gap in r²SCAN+rVV10 is typically 20 to 30% too narrow, by our tests."], "caution": "Some of these results are doubtful; see the notes after them.", "values": {"host_band_gap_eV": 1.81, "stable_charges": [0, -2], "further_charges_may_be_stable": true, "transition_levels": [{"charges": "0/-2", "above_valence_band_eV": 1.35, "below_conduction_band_eV": 0.46}], "formation_energy_with_fermi_level_at_valence_band_top_eV": {"0": 2.74, "-2": 5.44}, "formation_energy_with_fermi_level_in_mid_gap_eV": 2.74, "growth_for_these_energies": {"favours_the_defect": "most", "chemical_potentials_from_elements_at_0_K_eV": {"Ba": -4.77, "Zr": -5.53}, "in_equilibrium_with": ["solid Ba₃Zr₂S₇ from the Materials Project", "solid BaS₃ from the Materials Project"]}, "opposite_growth": {"chemical_potentials_from_elements_at_0_K_eV": {"Ba": -3.36, "Zr": -1.99}, "in_equilibrium_with": ["solid Zr₂S₃ (structure by analogy)"], "adds_to_formation_energy_eV": 2.13}}, "structure": {"cell": {"a": 7.098, "b": 9.993, "c": 7.011}, "sites": [["Ba", "4c", 0.0467, 0.25, 0.4902], ["Zr", "4a", 0, 0, 0], ["S", "4c", 0.4951, 0.25, 0.5633], ["S", "8d", 0.2105, 0.533, 0.7105]], "relaxed_in": "r²SCAN+rVV10", "starting_structure": "a calculated one from the Materials Project"}, "ground_state": {"method": "r²SCAN+rVV10", "program": "our DFT code", "energy_above_hull_meV_per_atom": 0, "magnetic_order": "none"}, "notes_on_the_results": {"notes": ["Aligned by the mean electrostatic potential, HSE06's valence-band top lies 0.35 eV below r²SCAN+rVV10's, and its conduction-band bottom 0.13 eV above r²SCAN+rVV10's, whose gap is 1.33 eV with the supercell's settings. Unless it is said below, a deep level stays put while those edges move, so its depth changes by that edge's shift.", "The level (0/−2) takes more than one electron at once (negative U), and there the charge −1 lies 0.42 eV higher with its hole self-trapped (and its self-interaction taken out).", "At a charge of −2, it has 6 S at 2.84 to 2.89 Å, where Zr had 6 S at 2.54 Å. At a charge of 0, it has 6 S at 2.85 to 3.26 Å, where Zr had 6 S at 2.54 Å, and lies 0.8 Å off the site, and one S atom has moved 1.5 Å away from the defect's site, and two S have formed a bond of 2.06 Å.", "The following capture's numbers are only for information, and aren't settled, since one of its two states is never stable. At a charge of −1 the defect can capture an electron from the conduction-band bottom, which frees 0.88 eV. The atoms then move, by 8.8 amu^½ Å in mass-weighted distance, and give 0.85 eV to phonons, so the emission peaks at 0.03 eV. Of that relaxation, 0.16 eV is the correction for the cell's size, mostly for the ions' polarisation beyond it. The motion and its forces are only those within the cell. By the forces that set off that motion, the phonons' mean energy is 28 meV, and so the Huang–Rhys factor is 30. That makes the band 0.36 eV wide at half its height in the cold, and 0.52 eV at 300 K. The two states' parabolas cross 0.00 eV up, which is the classical barrier to capture without light. Any error in HSE06's gap passes into these energies. This capture is at the level (−1/−2), 0.93 eV above the valence-band top and 0.88 eV below the conduction-band bottom. That isn't among the levels above, since the state at a charge of −1 misses being stable by 0.42 eV where it comes nearest. In that state the hole traps itself. It is shared by two S, which close from 3.44 to 2.76 Å and hold 34% and 32% of its orbital.", "No run was made at a positive charge, since the search stops where PBEsol shows no level of the defect's own for more holes, so such a state isn't ruled out.", "With the Fermi level at the valence-band top, the formation energy is 4.51 eV at a charge of −1. By these runs that charge is never stable."]}, "run_times": {"this_property": ["Our DFT code, r²SCAN single point, 2 runs (20 atoms): 14 s (24 k-points) and 29 s (90 k-points) on 4 vCPUs (Intel Xeon 6975P-C).", "Our DFT code, r²SCAN single point with band energies, 4 runs (20 atoms): from 12 s (32 k-points, bands at 4 k-points) to 36 s (24 k-points, bands at 57 k-points) on 4 vCPUs, summing to 1.8 min.", "Our DFT code, HSE06 single point with band energies (20 atoms, 32 k-points, bands at 4 k-points): 2.2 min on 32 vCPUs (AMD EPYC).", "Our DFT code, r²SCAN DFPT Γ-point phonons, permittivity and Born charges with their ground state (20 atoms, 72 k-points, further k-points of its own for the field's response): 2.7 min on 16 vCPUs (AMD EPYC).", "pydefect, finite-size charge corrections, 24 runs: 2 to 7 s each on 4 vCPUs (AMD EPYC), summing to 1.7 min.", "Its runs, timed or not, include those on the perfect crystal, and any on an element, but not those behind its hull of competing phases."]}}